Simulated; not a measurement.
{"material": "amorphous Al₀.₇P₀.₃O₁.₈ on GaN", "family": "amorphous insulators on GaN and silicon carbide", "design": {"channel": "GaN", "host": "Al", "guest": "P", "share": 0.3, "nitrogen": 0}, "what": "one cell of amorphous Al₀.₇P₀.₃O₁.₈", "formula": "Al28O72P12", "method": "Quenched from the melt with the learned potential PET-MAD, which also gave the vibrations, and relaxed with its cell in r²SCAN (our DFT code). The gap with vibrations is from one snapshot, so its difference from the gap at rest is noisy. A gap is at Γ. It passes over one filled level for every 20 anions, and up to as many empty ones that are spread over fewer than ten atoms. The optical permittivity is from r²SCAN in VASP.", "check_against_measurements": {"summary": "Barriers for holes were compared with 18 photoemission values from three groups, mostly of simple oxides on GaN. A change of insulator within one group's values was 0.63 eV off, against 1.03 eV for predicting no change, but among the metal oxides alone it was hardly better than predicting no change. Barriers for electrons failed the same check (1.6 eV off, no better than no change), and oxynitrides, the interface's own dipole and the other properties are unchecked.", "properties": {"barrier for holes": {"bar": "missed, with an error in a change of 0.63 eV, where 0.5 was allowed and predicting no change gives 1.03", "least_change_taken_as_resolved": "0.65 eV"}}, "failed": {"barrier for electrons": "an error in a change of 1.63 eV, against a bar of 0.50 and 1.60 for predicting no change"}}, "caveats": ["The hybrid's gaps of these glasses can miss those of real films by about 2 eV either way. Silica's is 9.9 eV against a measured 8.9 (Afanas'ev and Stesmans, 2000), and MgO's barriers on GaN are 2.3 eV for holes and 0.1 for electrons, against a measured 1.2 and 2.8 (Supardan and colleagues, 2019)."], "caution": "Some of these results are doubtful; see the notes after them.", "quench_ps": 13.8, "partly_crystallised": false, "density_g_cm3": 2.424, "optical_permittivity_zz": 2.26, "gap_ev": {"r2scan": 4.906, "hse06": 6.012, "dielectric_dependent_pbe0": 8.725, "dielectric_dependent_pbe0_with_vibrations": 8.355}, "cations": {"Al": {"anions_around": 4.286, "median_bond_angstrom": 1.781}, "P": {"anions_around": 4.0, "median_bond_angstrom": 1.524}}, "largest_force_left_ev_angstrom": 0.026, "structure_from_learned_potential": {"lattice_angstrom": [[11.616, 0.0, 0.0], [0.0, 11.616, 0.0], [0.0, 0.0, 11.616]], "sites_fractional": [["O", 0.4687, 0.5343, 0.3339], ["Al", 0.7261, 0.6893, 0.1742], ["Al", 0.5183, 0.6652, 0.3658], ["Al", 0.8328, 0.1374, 0.4907], ["Al", 0.8486, 0.4093, 0.6204], ["O", 0.3481, 0.3748, 0.1925], ["O", 0.1797, 0.135, 0.1853], ["O", 0.5662, 0.389, 0.1515], ["Al", 0.7956, 0.4616, 0.8718], ["O", 0.089, 0.8782, 0.5916], ["O", 0.4001, 0.9563, 0.2243], ["P", 0.2852, 0.9837, 0.8582], ["Al", 0.5777, 0.7492, 0.6187], ["O", 0.8631, 0.0237, 0.7951], ["O", 0.7396, 0.553, 0.1267], ["O", 0.9771, 0.433, 0.692], ["O", 0.5432, 0.1192, 0.2025], ["O", 0.4188, 0.7755, 0.3373], ["O", 0.3448, 0.6415, 0.8736], ["Al", 0.4442, 0.3188, 0.078], ["P", 0.9576, 0.7584, 0.2994], ["P", 0.8103, 0.7118, 0.76], ["Al", 0.9379, 0.2777, 0.0232], ["Al", 0.224, 0.1188, 0.3324], ["O", 0.5454, 0.2826, 0.374], ["O", 0.7082, 0.1664, 0.7672], ["P", 0.0934, 0.4887, 0.6574], ["O", 0.087, 0.2573, 0.0248], ["O", 0.7284, 0.0656, 0.9549], ["Al", 0.1689, 0.6869, 0.1301], ["O", 0.1381, 0.6769, 0.9869], ["Al", 0.9227, 0.9129, 0.8814], ["O", 0.6894, 0.7179, 0.7107], ["O", 0.4572, 0.7273, 0.707], ["O", 0.6513, 0.4441, 0.9372], ["O", 0.7568, 0.3944, 0.74], ["P", 0.585, 0.0075, 0.5101], ["O", 0.8793, 0.208, 0.8999], ["P", 0.7947, 0.1176, 0.855], ["O", 0.193, 0.0494, 0.9288], ["Al", 0.1986, 0.1582, 0.0342], ["O", 0.5277, 0.346, 0.7886], ["Al", 0.0586, 0.9624, 0.4655], ["Al", 0.4718, 0.2384, 0.5011], ["O", 0.944, 0.2376, 0.182], ["O", 0.8193, 0.5388, 0.5385], ["O", 0.1857, 0.0019, 0.4072], ["O", 0.5911, 0.6522, 0.5049], ["Al", 0.6474, 0.2911, 0.714], ["Al", 0.0924, 0.2621, 0.2104], ["O", 0.2556, 0.8042, 0.1886], ["O", 0.5351, 0.7493, 0.9073], ["O", 0.3446, 0.2005, 0.0315], ["O", 0.8565, 0.4057, 0.9968], ["O", 0.5263, 0.5571, 0.8116], ["Al", 0.8122, 0.1768, 0.2213], ["O", 0.385, 0.0682, 0.8318], ["O", 0.2603, 0.5758, 0.179], ["O", 0.8177, 0.2853, 0.5428], ["O", 0.8322, 0.5949, 0.8164], ["O", 0.6874, 0.4434, 0.3736], ["O", 0.6, 0.2946, 0.5732], ["O", 0.9551, 0.0639, 0.4912], ["O", 0.1479, 0.2501, 0.3636], ["O", 0.5708, 0.8883, 0.5609], ["O", 0.7602, 0.0407, 0.1745], ["O", 0.0654, 0.5896, 0.5742], ["Al", 0.1942, 0.6522, 0.8533], ["Al", 0.5426, 0.4146, 0.2972], ["Al", 0.5487, 0.8469, 0.0231], ["O", 0.9959, 0.8659, 0.3596], ["O", 0.4345, 0.4286, 0.9651], ["O", 0.0474, 0.6967, 0.2284], ["O", 0.9236, 0.9257, 0.0266], ["O", 0.0467, 0.886, 0.8064], ["O", 0.8939, 0.7317, 0.6585], ["Al", 0.2209, 0.3484, 0.4599], ["P", 0.38, 0.82, 0.2195], ["Al", 0.7088, 0.4095, 0.0888], ["P", 0.4592, 0.6781, 0.8286], ["O", 0.1589, 0.4006, 0.5883], ["O", 0.1862, 0.748, 0.7338], ["O", 0.2463, 0.4632, 0.3638], ["O", 0.1333, 0.4065, 0.191], ["O", 0.708, 0.0481, 0.5226], ["O", 0.5494, 0.2194, 0.9977], ["O", 0.825, 0.8013, 0.852], ["O", 0.3241, 0.8757, 0.9139], ["O", 0.3806, 0.1251, 0.3442], ["O", 0.4626, 0.7763, 0.1282], ["Al", 0.6458, 0.1223, 0.0752], ["Al", 0.8094, 0.9107, 0.1156], ["Al", 0.4506, 0.113, 0.9598], ["P", 0.1338, 0.8651, 0.7129], ["O", 0.497, 0.0925, 0.5522], ["O", 0.8521, 0.7862, 0.2175], ["O", 0.1518, 0.5287, 0.7675], ["O", 0.6655, 0.6781, 0.3134], ["O", 0.7708, 0.1972, 0.3624], ["O", 0.6872, 0.8149, 0.0885], ["Al", 0.9321, 0.6447, 0.5423], ["Al", 0.7131, 0.5808, 0.4297], ["O", 0.2302, 0.961, 0.7326], ["O", 0.5318, 0.9959, 0.0182], ["Al", 0.6877, 0.3053, 0.4406], ["P", 0.4719, 0.0538, 0.2856], ["P", 0.2495, 0.4562, 0.232], ["P", 0.5292, 0.4395, 0.8789], ["O", 0.5548, 0.9904, 0.374], ["O", 0.736, 0.2537, 0.1162], ["O", 0.3369, 0.2818, 0.5164], ["O", 0.9045, 0.6779, 0.3948]]}, "structure_after_r2scan": {"lattice_angstrom": [[11.754, 0.07, -0.372], [0.07, 11.611, 0.142], [-0.372, 0.142, 11.456]], "sites_fractional": [["O", 0.4705, 0.547, 0.314], ["Al", 0.7291, 0.6899, 0.1787], ["Al", 0.5213, 0.6724, 0.3576], ["Al", 0.8335, 0.1392, 0.4916], ["Al", 0.8518, 0.4064, 0.6225], ["O", 0.3634, 0.3813, 0.1951], ["O", 0.1876, 0.1325, 0.1927], ["O", 0.5679, 0.3884, 0.1458], ["Al", 0.7937, 0.462, 0.8758], ["O", 0.0704, 0.8789, 0.5906], ["O", 0.3986, 0.9636, 0.2154], ["P", 0.2742, 0.9873, 0.8614], ["Al", 0.5759, 0.7426, 0.6175], ["O", 0.8539, 0.0244, 0.7989], ["O", 0.739, 0.5531, 0.1325], ["O", 0.9865, 0.4186, 0.6906], ["O", 0.5398, 0.1244, 0.1997], ["O", 0.4213, 0.7852, 0.3373], ["O", 0.3453, 0.6485, 0.8674], ["Al", 0.4461, 0.3193, 0.0712], ["P", 0.9685, 0.7654, 0.2959], ["P", 0.8118, 0.706, 0.7614], ["Al", 0.9326, 0.2743, 0.0306], ["Al", 0.2314, 0.1175, 0.3449], ["O", 0.5353, 0.2848, 0.3677], ["O", 0.6993, 0.1688, 0.7696], ["P", 0.0983, 0.4799, 0.6616], ["O", 0.0804, 0.252, 0.0334], ["O", 0.7236, 0.0612, 0.9581], ["Al", 0.1696, 0.6897, 0.1298], ["O", 0.1393, 0.6737, 0.9839], ["Al", 0.9187, 0.9097, 0.8842], ["O", 0.6885, 0.7016, 0.7134], ["O", 0.4542, 0.7351, 0.6992], ["O", 0.6512, 0.4456, 0.9348], ["O", 0.7597, 0.3971, 0.7392], ["P", 0.5974, 0.0023, 0.5097], ["O", 0.8711, 0.205, 0.9076], ["P", 0.7874, 0.1154, 0.8598], ["O", 0.1866, 0.0504, 0.9335], ["Al", 0.1978, 0.158, 0.0395], ["O", 0.5291, 0.3549, 0.7769], ["Al", 0.0592, 0.9686, 0.4606], ["Al", 0.473, 0.2312, 0.4954], ["O", 0.9457, 0.2333, 0.1907], ["O", 0.8233, 0.5389, 0.5355], ["O", 0.1919, 0.0038, 0.424], ["O", 0.586, 0.6463, 0.5041], ["Al", 0.6474, 0.2975, 0.7115], ["Al", 0.0963, 0.2581, 0.2113], ["O", 0.2576, 0.8093, 0.179], ["O", 0.5322, 0.7531, 0.9057], ["O", 0.3413, 0.2038, 0.0321], ["O", 0.8554, 0.4052, 0.0058], ["O", 0.5214, 0.563, 0.8071], ["Al", 0.814, 0.1746, 0.2257], ["O", 0.3662, 0.0749, 0.8303], ["O", 0.2593, 0.5763, 0.1851], ["O", 0.8157, 0.2832, 0.5465], ["O", 0.8447, 0.5909, 0.8236], ["O", 0.6775, 0.4424, 0.3727], ["O", 0.5995, 0.2936, 0.5681], ["O", 0.9572, 0.0725, 0.4757], ["O", 0.1519, 0.2477, 0.3681], ["O", 0.5865, 0.8821, 0.5604], ["O", 0.7601, 0.0395, 0.1787], ["O", 0.0646, 0.5846, 0.5811], ["Al", 0.1948, 0.6469, 0.8538], ["Al", 0.5268, 0.4171, 0.2859], ["Al", 0.5444, 0.8503, 0.0215], ["O", 0.0042, 0.8802, 0.3424], ["O", 0.4343, 0.428, 0.9525], ["O", 0.0544, 0.7051, 0.225], ["O", 0.9199, 0.9249, 0.0308], ["O", 0.0369, 0.8836, 0.8081], ["O", 0.8882, 0.728, 0.659], ["Al", 0.2265, 0.3421, 0.4677], ["P", 0.3807, 0.8273, 0.214], ["Al", 0.7085, 0.4105, 0.0932], ["P", 0.4561, 0.6838, 0.8232], ["O", 0.1671, 0.3983, 0.5922], ["O", 0.1741, 0.7472, 0.7352], ["O", 0.262, 0.4534, 0.3686], ["O", 0.1483, 0.3986, 0.1876], ["O", 0.7193, 0.0418, 0.524], ["O", 0.5431, 0.2204, 0.9913], ["O", 0.8236, 0.7986, 0.8504], ["O", 0.3223, 0.8807, 0.9198], ["O", 0.3874, 0.1211, 0.3481], ["O", 0.4631, 0.782, 0.1288], ["Al", 0.6429, 0.1222, 0.0743], ["Al", 0.8062, 0.9123, 0.1139], ["Al", 0.4419, 0.1161, 0.958], ["P", 0.1194, 0.8647, 0.7152], ["O", 0.5118, 0.0865, 0.5505], ["O", 0.8552, 0.7845, 0.2153], ["O", 0.1587, 0.5182, 0.7752], ["O", 0.6699, 0.6817, 0.3179], ["O", 0.7623, 0.1995, 0.3609], ["O", 0.6843, 0.8169, 0.0888], ["Al", 0.9339, 0.6463, 0.5443], ["Al", 0.7034, 0.5741, 0.4345], ["O", 0.2121, 0.9623, 0.7355], ["O", 0.5292, 0.9998, 0.0169], ["Al", 0.6802, 0.304, 0.4369], ["P", 0.4741, 0.0557, 0.2823], ["P", 0.2591, 0.4539, 0.2348], ["P", 0.5283, 0.4425, 0.8716], ["O", 0.562, 0.9883, 0.3705], ["O", 0.7352, 0.2525, 0.1146], ["O", 0.3405, 0.2657, 0.5249], ["O", 0.93, 0.688, 0.3972]]}, "notes_on_the_results": {"known_limit": "Against 12 measured cases on GaN and SiC, ten of this method's conduction edges were within about 0.8 eV, as often high as low. MgO's was about 3 eV too low, and that of an oxide of Al and Ti 1.5 eV too high. So a change in the barrier for electrons between insulators was no better than predicting none. "}, "run_times": ["r²SCAN and HSE06 on the channel's crystal in our DFT code (4 atoms): 11 s on 16 vCPUs (Intel Xeon).", "melt, quench and vibrations of the glass with PET-MAD, 6 runs (112 atoms): 2,508 to 2,716 s each on 4 vCPUs (AMD EPYC).", "r²SCAN relaxation of the glass in our DFT code, 6 runs (112 atoms): 93 to 296 s each on 16 vCPUs (AMD EPYC, Intel Xeon).", "levels of the glass in our DFT code, once with HSE06 and twice with dielectric-dependent PBE0, 6 runs (112 atoms): 156 to 320 s each on 16 vCPUs (AMD EPYC).", "melt and quench of the insulator on the channel with PET-MAD, 10 runs (300 atoms): 800 to 1,832 s each on 16 vCPUs (AMD EPYC, Intel Xeon).", "r²SCAN relaxation of the stack in our DFT code, 10 runs (390 atoms): 252 to 470 s each on 16 vCPUs (AMD EPYC, Intel Xeon)."]}